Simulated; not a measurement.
{"formula": "Zn3GaAlSe6", "space_group": "R3", "property": "point defect", "of": {"defect": "Al vacancy"}, "method": {"name": "HSE06 supercell at one k-point, with the atoms held where r²SCAN left them after a search in PBEsol, and corrected for its size", "program": "VASP 6.6.1, with our DFT code for the band gap and the permittivities, and pydefect 0.10.1 for the correction", "known_error": "This sort of defect wasn't checked systematically, but donors' levels deeper than 0.1 eV were 0.3 eV from measured ones on average, and anion vacancies' 0.5 eV; it binds localised holes less deeply than our study in r²SCAN, by up to 2 eV in the widest gaps."}, "notes": ["Charges from +3 to −3 were calculated, in a supercell of 55 atoms whose images lie 10.2 Å apart. There, at one mean-value k-point, away from Γ, VASP relaxed 46 defect structures with PBEsol, and then, with r²SCAN, the best at each charge that the defect held. A relaxation stops, often at its first step in the second functional, once it is predicted to gain under 4 meV more in the first or 8 meV in the second, and that gain is counted. One that runs out of steps may have up to 50 meV left. The size correction (after Kumagai and Oba) uses a static permittivity of 9.0 to 9.7 by axis.", "At a charge of −1 or above, the vacancy's holes can bond the anions around it in many ways. So further starting structures brought those anions together, or moved one towards the empty site. The most promising new structures, if any, were also relaxed in r²SCAN, and count where it finds them clearly lower. A still lower one isn't ruled out.", "The remaining notes are on the crystal's structure and ground state.", "The gap in r²SCAN is typically 20 to 30% too narrow, by our tests."], "caution": "Some of these results are doubtful; see the notes after them.", "values": {"host_band_gap_eV": 2.58, "stable_charges": null, "transition_levels": [{"charges": "+1/-2", "above_valence_band_eV": null, "below_conduction_band_eV": null}, {"charges": "-2/-3", "above_valence_band_eV": 1.56, "below_conduction_band_eV": 1.02}]}, "structure": {"cell": {"a": 6.867, "c": 19.354}, "sites": [["Zn", "9b", 0.0057, 0.3154, 0], ["Ga", "3a", 0, 0, 0.1647], ["Al", "3a", 0, 0, 0.5006], ["Se", "3a", 0, 0, 0.2907], ["Se", "3a", 0, 0, 0.6261], ["Se", "3a", 0, 0, 0.9478], ["Se", "9b", 0.0005, 0.3363, 0.127]], "relaxed_in": "r²SCAN", "starting_structure": "a calculated one, made by putting other elements into a structure from the Materials Project or the Crystallography Open Database and relaxing it with the learned potential PET-OMat"}, "ground_state": {"method": "r²SCAN", "program": "our DFT code", "energy_above_hull_meV_per_atom": 22, "magnetic_order": "none"}, "notes_on_the_results": {"notes": ["VASP then ran HSE06 on four of the defect's structures and on the perfect cell, with the atoms held. Those are the states that were stable in r²SCAN or might become so, and the hybrid hasn't tested any other charge. The valence-band top is the perfect cell's highest level, moved by r²SCAN's step from its k-point to the true top, and the gap of 2.6 eV is HSE06's by our DFT code.", "As the Fermi level rises through the gap, the defect's charge seems to go from +1 to −2, then −3. (+1/−2) isn't settled: at a charge of 0, a further hole may well be held like the one before it, but this method can't show by how much. The charge of +1 may not be stable at all, since the state at a charge of −1 may lie lower. (−2/−3) lies 1.56 eV above the valence-band top and 1.02 eV below the conduction-band bottom.", "Counting from the valence-band top, the study from r²SCAN's energies, in the same gap, has (+1/−2) unsettled at 0.78 eV; (−2/−3) at 1.73 eV. That study's energy at a charge of −2 isn't plain r²SCAN's, whose self-interaction tends to spread a carrier. The trapped hole's energy is taken from its orbital, as calculated in the same structure without that carrier. Not all of that study's levels are settled.", "At a charge of −3, its 4 nearest Se (at first 2.41 Å away) move about 0.05 Å inwards. At a charge of −2, with one unpaired electron and 80% of the atoms' spin on two Se, its 4 nearest Se (at first 2.41 Å away) move by up to 0.4 Å inwards. At a charge of +1, one Se atom nearby moves 2.8 Å, into the empty site, and then has 3 Se at 2.54 to 2.68 Å.", "With self-interaction taken out, the study in r²SCAN traps a hole 1.73 eV from the valence-band top, at a charge of −2. Methods can differ by half an eV or more on such a carrier, even on one structure.", "These further numbers aren't settled. By HSE06's own states, at +1, −2 and −3, (+1/−2) lies 0.98 eV above the valence-band top.", "At a charge of +1 it has in effect become Se on Al's site beside a vacancy of Se. No barrier to that change was calculated, so a plain vacancy may persist, with other levels. Only the nearest neighbours are listed, so longer bonds may be left out.", "HSE06 often makes so wide a gap too narrow, by a few tenths of an eV or, in the widest, by over 2 eV, so levels may lie further from one edge or both than is given, and one just inside the true gap may be missed."]}, "run_times": {"this_property": ["Our DFT code, r²SCAN single point (11 atoms, 50 k-points): 6 s on 4 vCPUs (AMD EPYC).", "Our DFT code, HSE06 single point with band energies (11 atoms, 50 k-points, bands at 2 k-points): 2.1 min on 16 vCPUs (Intel Xeon).", "Our DFT code, r²SCAN single point with band energies (11 atoms, 81 k-points, bands at 4 k-points): 8 s on 4 vCPUs (AMD EPYC).", "Our DFT code, r²SCAN DFPT Γ-point phonons, permittivity and Born charges with their ground state (11 atoms, 4×4×4 k-mesh, further k-points of its own for the field's response): 84 s on 16 vCPUs (AMD EPYC).", "pydefect, finite-size charge corrections, 63 runs: 2 to 5 s each on 4 vCPUs, summing to 2.4 min.", "Its runs, timed or not, include those on the perfect crystal, and the semilocal search for the defect's structures."]}}